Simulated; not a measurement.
{"series": "Ions by the loss of OH from SiO(OH)X, in the gas", "what_changes": "the ligand X", "about": "These values are gathered from the members' own records, and the series may have further members that aren't given here. A pair of members is compared in the methods that have both. The methods disagree on it if two put it in opposite orders, each by more than any stated margin, and it's otherwise too close to tell if one is within that margin. Signs are counted likewise. A percentage is null where the mean size is within the margin. Agreement between methods doesn't show that they're right.", "quantities": [{"quantity": "the threshold at 0 K of dissociative attachment, with the electron on what is lost, in eV", "methods_and_checks": ["A threshold is the least energy that an electron has to bring for the parts at rest, with no barrier or resonance calculated, and a negative one means that the step gives out energy. Single points in PySCF, in a triple-zeta basis with diffuse functions (quadruple zeta for CCSD(T)), on ωB97X-D3(BJ) structures, with a shared spin–orbit shift and, unless the value is vertical, zero-point energy. A member may never have been made. Each ion has the lowest form that any start reached. Other isomers weren't searched for, and may lie lower. Thresholds of attachment aren't checked against measurements."], "members": [{"member": "e⁻ + Si(O)H(OH) → Si(O)H + OH⁻ (X = H)", "ωB97M-V": 3.71, "PBE0-D3(BJ)": 3.65, "r²SCAN-D4": 3.6, "B2GP-PLYP-D3(BJ)": 3.64, "CCSD(T)": 3.66}, {"member": "e⁻ + SiOF(OH) → SiOF + OH⁻ (X = F)", "ωB97M-V": 3.61, "PBE0-D3(BJ)": 3.55, "r²SCAN-D4": 3.5, "B2GP-PLYP-D3(BJ)": 3.54, "CCSD(T)": 3.59}, {"member": "e⁻ + SiOCl(OH) → SiOCl + OH⁻ (X = Cl)", "ωB97M-V": 3.54, "PBE0-D3(BJ)": 3.47, "r²SCAN-D4": 3.41, "B2GP-PLYP-D3(BJ)": 3.46, "CCSD(T)": 3.5}], "agreement": {"margin": 0.05, "all methods": {"on_each_member's_sign": {"agree": 3, "disagree": 0}, "on_each_pair's_order": {"agree": 3, "disagree": 0}}, "PBE0-D3(BJ) against ωB97M-V": {"on_each_member's_sign": {"agree": 3, "disagree": 0}, "on_each_pair's_order": {"agree": 3, "disagree": 0}, "mean_difference": -0.0633, "mean_absolute_difference_as_percent_of_the_mean_size": 1.7, "mean_absolute_difference_in_changes_between_members_as_percent_of_their_mean_size": 5.9}, "r²SCAN-D4 against ωB97M-V": {"on_each_member's_sign": {"agree": 3, "disagree": 0}, "on_each_pair's_order": {"agree": 3, "disagree": 0}, "mean_difference": -0.117, "mean_absolute_difference_as_percent_of_the_mean_size": 3.2, "mean_absolute_difference_in_changes_between_members_as_percent_of_their_mean_size": 11.8}, "B2GP-PLYP-D3(BJ) against ωB97M-V": {"on_each_member's_sign": {"agree": 3, "disagree": 0}, "on_each_pair's_order": {"agree": 3, "disagree": 0}, "mean_difference": -0.0733, "mean_absolute_difference_as_percent_of_the_mean_size": 2.0, "mean_absolute_difference_in_changes_between_members_as_percent_of_their_mean_size": 5.9}, "CCSD(T) against ωB97M-V": {"on_each_member's_sign": {"agree": 3, "disagree": 0}, "on_each_pair's_order": {"agree": 3, "disagree": 0}, "mean_difference": -0.0367, "mean_absolute_difference_as_percent_of_the_mean_size": 1.0, "mean_absolute_difference_in_changes_between_members_as_percent_of_their_mean_size": 17.6}}}, {"quantity": "the threshold at 0 K of dissociative ionisation, in eV", "methods_and_checks": ["A threshold is the least energy that an electron has to bring for the parts at rest, with no barrier or resonance calculated, and a negative one means that the step gives out energy. Single points in PySCF, in a triple-zeta basis with diffuse functions (quadruple zeta for CCSD(T)), on ωB97X-D3(BJ) structures, with a shared spin–orbit shift and, unless the value is vertical, zero-point energy. A member may never have been made. Each ion has the lowest form that any start reached. Other isomers weren't searched for, and may lie lower. The check that follows covers only the members that are marked as within it. On 16 measured thresholds of dissociative ionisation (of halomethanes, three hydrides and three carbonyls), ωB97M-V is off by a mean of 0.25 eV (2.1%), which passes the limit of 3% that was set beforehand, as do its trends."], "members": [{"member": "e⁻ + Si(O)H(OH) → Si(O)H⁺ (rearranged) + OH + 2 e⁻ (X = H)", "note": "Si(O)H⁺ has 1 stretched or broken Si–H bond (2.50 Å) and 1 new O–H contact at a bonding distance (0.96 Å). So this value isn't comparable with an intact ion's.", "ωB97M-V": 11.42, "PBE0-D3(BJ)": 11.61, "r²SCAN-D4": 11.84, "B2GP-PLYP-D3(BJ)": 11.68, "CCSD(T)": 11.71}, {"member": "e⁻ + SiOF(OH) → SiOF⁺ + OH + 2 e⁻ (X = F)", "ωB97M-V": 15.38, "PBE0-D3(BJ)": 15.37, "r²SCAN-D4": 15.33, "B2GP-PLYP-D3(BJ)": 15.31, "CCSD(T)": 15.38}, {"member": "e⁻ + SiOCl(OH) → SiOCl⁺ + OH + 2 e⁻ (X = Cl)", "ωB97M-V": 14.52, "PBE0-D3(BJ)": 14.48, "r²SCAN-D4": 14.45, "B2GP-PLYP-D3(BJ)": 14.45, "CCSD(T)": 14.53}], "agreement": {"margin": 0.05, "all methods": {"on_each_member's_sign": {"agree": 3, "disagree": 0}, "on_each_pair's_order": {"agree": 3, "disagree": 0}}, "PBE0-D3(BJ) against ωB97M-V": {"on_each_member's_sign": {"agree": 3, "disagree": 0}, "on_each_pair's_order": {"agree": 3, "disagree": 0}, "mean_difference": 0.0467, "mean_absolute_difference_as_percent_of_the_mean_size": 0.6, "mean_absolute_difference_in_changes_between_members_as_percent_of_their_mean_size": 5.8}, "r²SCAN-D4 against ωB97M-V": {"on_each_member's_sign": {"agree": 3, "disagree": 0}, "on_each_pair's_order": {"agree": 3, "disagree": 0}, "mean_difference": 0.1, "mean_absolute_difference_as_percent_of_the_mean_size": 1.3, "mean_absolute_difference_in_changes_between_members_as_percent_of_their_mean_size": 12.4}, "B2GP-PLYP-D3(BJ) against ωB97M-V": {"on_each_member's_sign": {"agree": 3, "disagree": 0}, "on_each_pair's_order": {"agree": 3, "disagree": 0}, "mean_difference": 0.04, "mean_absolute_difference_as_percent_of_the_mean_size": 1.0, "mean_absolute_difference_in_changes_between_members_as_percent_of_their_mean_size": 8.3}, "CCSD(T) against ωB97M-V": {"on_each_member's_sign": {"agree": 3, "disagree": 0}, "on_each_pair's_order": {"agree": 3, "disagree": 0}, "mean_difference": 0.1, "mean_absolute_difference_as_percent_of_the_mean_size": 0.7, "mean_absolute_difference_in_changes_between_members_as_percent_of_their_mean_size": 7.3}}}, {"quantity": "the threshold at 0 K of dissociative attachment, with the electron on what remains, in eV", "methods_and_checks": ["A threshold is the least energy that an electron has to bring for the parts at rest, with no barrier or resonance calculated, and a negative one means that the step gives out energy. Single points in PySCF, in a triple-zeta basis with diffuse functions (quadruple zeta for CCSD(T)), on ωB97X-D3(BJ) structures, with a shared spin–orbit shift and, unless the value is vertical, zero-point energy. A member may never have been made. Each ion has the lowest form that any start reached. Other isomers weren't searched for, and may lie lower. Thresholds of attachment aren't checked against measurements."], "members": [{"member": "e⁻ + Si(O)H(OH) → Si(O)H⁻ + OH (X = H)", "ωB97M-V": 3.39, "PBE0-D3(BJ)": 3.34, "r²SCAN-D4": 3.4, "B2GP-PLYP-D3(BJ)": 3.49, "CCSD(T)": 3.41}, {"member": "e⁻ + SiOF(OH) → SiOF⁻ + OH (X = F)", "ωB97M-V": 2.32, "PBE0-D3(BJ)": 2.33, "r²SCAN-D4": 2.43, "B2GP-PLYP-D3(BJ)": 2.43, "CCSD(T)": 2.41}, {"member": "e⁻ + SiOCl(OH) → SiOCl⁻ + OH (X = Cl)", "ωB97M-V": 2.02, "PBE0-D3(BJ)": 2.03, "r²SCAN-D4": 2.12, "B2GP-PLYP-D3(BJ)": 2.11, "CCSD(T)": 2.11}], "agreement": {"margin": 0.05, "all methods": {"on_each_member's_sign": {"agree": 3, "disagree": 0}, "on_each_pair's_order": {"agree": 3, "disagree": 0}}, "PBE0-D3(BJ) against ωB97M-V": {"on_each_member's_sign": {"agree": 3, "disagree": 0}, "on_each_pair's_order": {"agree": 3, "disagree": 0}, "mean_difference": -0.01, "mean_absolute_difference_as_percent_of_the_mean_size": 0.9, "mean_absolute_difference_in_changes_between_members_as_percent_of_their_mean_size": 4.4}, "r²SCAN-D4 against ωB97M-V": {"on_each_member's_sign": {"agree": 3, "disagree": 0}, "on_each_pair's_order": {"agree": 3, "disagree": 0}, "mean_difference": 0.0733, "mean_absolute_difference_as_percent_of_the_mean_size": 2.8, "mean_absolute_difference_in_changes_between_members_as_percent_of_their_mean_size": 7.3}, "B2GP-PLYP-D3(BJ) against ωB97M-V": {"on_each_member's_sign": {"agree": 3, "disagree": 0}, "on_each_pair's_order": {"agree": 3, "disagree": 0}, "mean_difference": 0.1, "mean_absolute_difference_as_percent_of_the_mean_size": 3.9, "mean_absolute_difference_in_changes_between_members_as_percent_of_their_mean_size": 1.5}, "CCSD(T) against ωB97M-V": {"on_each_member's_sign": {"agree": 3, "disagree": 0}, "on_each_pair's_order": {"agree": 3, "disagree": 0}, "mean_difference": 0.0667, "mean_absolute_difference_as_percent_of_the_mean_size": 2.6, "mean_absolute_difference_in_changes_between_members_as_percent_of_their_mean_size": 5.1}}}]}